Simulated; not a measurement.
{"formula": "ScNbIr2Bi2", "space_group": "Pmn2_1", "property": "electric field gradients and quadrupole couplings", "method": {"name": "r²SCAN", "program": "dft", "known_error": "These runs use's own PAW data, which differ from the ground state's."}, "notes": ["Spin–orbit coupling is left out, which can move the gradients at and beside Ir and Bi. In our tests it moved some heavy elements' by next to nothing, and Bi's in Bi₂Se₃ by over half.", "The remaining notes are on the crystal's structure and ground state.", "Without spin–orbit coupling, the gap in r²SCAN of a compound of Pb, Bi or Po can be far wider than the real one, as it is in PbTe and Bi₂Te₃."], "caution": "Some of these results are doubtful; see the notes after them.", "structure": {"cell": {"a": 4.511, "b": 9.007, "c": 6.37}, "sites": [["Sc", "2a", 0, 0.1249, 0], ["Nb", "2a", 0, 0.6229, 0.023], ["Ir", "2a", 0, 0.3871, 0.2813], ["Ir", "2a", 0, 0.8603, 0.2437], ["Bi", "2a", 0, 0.1185, 0.4969], ["Bi", "2a", 0, 0.6327, 0.5292]], "relaxed_in": "r²SCAN", "starting_structure": "a calculated one from the Open Quantum Materials Database"}, "values": {"sites": {"Sc": {"Vzz_1e21_V_per_m2": 1.26, "asymmetry": 0.02, "isotope": "45Sc", "quadrupole_coupling_size_MHz": 6.69, "highest_NQR_line_MHz": 1.43}, "Nb": {"Vzz_1e21_V_per_m2": 1.07, "asymmetry": 0.84, "isotope": "93Nb", "quadrupole_coupling_size_MHz": 8.28, "highest_NQR_line_MHz": 1.3}, "Ir1": {"Vzz_1e21_V_per_m2": 4.68, "asymmetry": 0.87, "isotope": "191Ir", "quadrupole_coupling_size_MHz": 92.3, "highest_NQR_line_MHz": 51.7}, "Ir2": {"Vzz_1e21_V_per_m2": 11.7, "asymmetry": 0.68, "isotope": "191Ir", "quadrupole_coupling_size_MHz": 232, "highest_NQR_line_MHz": 125}, "Bi1": {"Vzz_1e21_V_per_m2": -6.3, "asymmetry": 0.35, "Vzz_axis": "at 56° to its shortest bond (to Ir)", "isotope": "209Bi", "quadrupole_coupling_size_MHz": 64.3, "highest_NQR_line_MHz": 10.6}, "Bi2": {"Vzz_1e21_V_per_m2": 5.54, "asymmetry": 0.5, "Vzz_axis": "at 20° to its shortest bond (to Ir)", "isotope": "209Bi", "quadrupole_coupling_size_MHz": 56.6, "highest_NQR_line_MHz": 9.23}}}, "ground_state": {"method": "r²SCAN", "program": "dft", "energy_above_hull_meV_per_atom": 24, "magnetic_order": "none"}, "notes_on_the_results": {"notes": ["The gradients are for atoms at rest. Vzz is the tensor's principal value of largest size. A coupling is the size of eQVzz/h, for the isotope's tabulated quadrupole moment Q (Stone, IAEA, INDC(NDS)-0833, 2021, and for Bi arXiv:2503.19488). A site's number counts its element's sites in the structure's order.", "By Löwdin's projections in the DFT code, Bi1's p orbital along the axis of Vzz holds 1.23 electrons, and the two across it 1.20 each on average; Bi2's p orbital along the axis of Vzz holds 1.15 electrons, and the two across it 1.19 each on average. These counts move charge from anions to cations, so they compare only between sites with like neighbours, and to about 0.03 electron. In our tests an imbalance of under 0.2 electron followed the gradient poorly.", "The gradient at Ir1 and Ir2 is less sure than the known error says.", "Where the asymmetry is near 1, Vzz's sign and axis say little."]}, "run_times": {"this_property": ["r²SCAN single point with electric field gradients (12 atoms, 140 k-points): 52 s on 4 vCPUs (Intel Xeon).", "r²SCAN single point (12 atoms, 140 k-points): 44 s on 4 vCPUs (AMD EPYC).", "Together these used 6.4 vCPU-minutes."]}}